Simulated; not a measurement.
{"formula": "CaZnSiO4·H2O", "space_group": "Cc", "property": "large polarons", "method": {"name": "r²SCAN, by Fröhlich's model and Feynman's solution of it, from the band masses, the Born charges and the vibrations at Γ", "program": "dft", "known_error": "In our tests on six simple semiconductors and halides, the electrons' coupling lay within 20% of the value that follows from measurements in five (listed by Devreese, arXiv:cond-mat/0004497) and was half of it in CuCl (whose measured phonon we took from memory), and holes, edges of d or f bands and compounds of Pb, Bi or Po weren't tested."}, "notes": ["Masses are in electron masses, at the polar phonons' energy from each band edge, and α is the Fröhlich coupling. The model leaves out short-range forces, which can trap a carrier whatever its α.", "Here k is in the reciprocal vectors of the cell that is given.", "The remaining notes are on the crystal's structure and ground state.", "The gap in r²SCAN is typically 20 to 30% too narrow, by our tests."], "values": {"electron_frohlich_coupling": 2.28, "electron_polaron_binding_meV": 156, "electron_polaron_mass_m_e": 0.79, "hole_frohlich_coupling": 8.71, "hole_polaron_binding_meV": null, "hole_polaron_mass_m_e": null, "mean_longitudinal_polar_phonon_meV": 67}, "structure": {"cell": {"a": 5.111, "b": 15.859, "c": 5.413, "beta": 103.27}, "sites": [["Ca", "4a", 0, 0.0726, 0], ["Zn", "4a", 0.1545, 0.2495, 0.3603], ["H", "4a", 0.2994, 0.0826, 0.5793], ["H", "4a", 0.4717, 0.0125, 0.7533], ["Si", "4a", 0.1647, 0.3619, 0.8788], ["O", "4a", 0.2563, 0.4547, 0.8063], ["O", "4a", 0.2809, 0.3405, 0.1774], ["O", "4a", 0.293, 0.0418, 0.7153], ["O", "4a", 0.2911, 0.2927, 0.7068], ["O", "4a", 0.3365, 0.1438, 0.3112]], "relaxed_in": "r²SCAN", "starting_structure": "a measured one from the Crystallography Open Database"}, "ground_state": {"method": "r²SCAN", "program": "dft", "energy_above_hull_meV_per_atom": 0, "magnetic_order": "none"}, "notes_on_the_results": {"notes": ["ε∞ is 2.86 and ε₀ is 7.38, and 1/ε∞ − 1/ε₀, as a mean over directions, is 0.215. The longitudinal polar modes that screen most lie between 32 and 127 meV. One mean stands for them only roughly.", "Electrons, at Γ: the conductivity mass is 0.50, and α uses ⟨√m⟩² = 0.49. Summed over the polar modes, α is 2.28, and with a mean phonon of 67 meV the length √(ħ/2mω) is 10.8 Å. The polaron is bound by 156 meV, and its mass is 0.79.", "Holes, at Γ: the conductivity mass is 8.8, and α uses ⟨√m⟩² = 7.2. Summed over the polar modes, α is 8.71, and with a mean phonon of 67 meV the length √(ħ/2mω) is 2.8 Å. The polaron is bound by 728 meV, and its mass is 720. With the band's anisotropy, the coupling adds to the polaron's mass, to first order, as α = 10.90 would in a round band. By direction and band, the masses run from about 3.3 to 24 or more, so one mass stands for them only roughly. The polaron's binding and mass count as no value, since so strongly coupled a carrier may well trap itself and hop, which a large polaron's model doesn't describe. Many carriers would lie further from the edge than the band was followed, so the conductivity mass and the polaron's mass are rough. Another valley at a point near k = (0.39, 0, −0.47), 0.06 eV further from the gap, is left out.", "Each band within 0.12 eV of an edge is calculated out to 0.4 Å⁻¹ from it, and interpolated smoothly between the calculated directions. The conductivity mass is from the carriers' mean squared speed in those bands, by Boltzmann's weights. Their kT is set to two fifths of the phonons' energy, so that a parabolic band's current would be carried at that energy.", "For the coupling and the range of masses, a band is taken as a parabola in each direction, which understates α and the polaron's mass where it flattens further out. Where it doesn't reach the phonons' energy, the parabola is fitted where it comes nearest to that, and is rough. In the coupling, a split-off band counts by its Boltzmann factor at 300 K, or is left out if it's over 0.04 eV away and flat in some direction. A polaron's mass is the conductivity mass times the factor that Feynman's whole solution gives for the ellipsoid that best fits its band."]}, "run_times": {"this_property": ["r²SCAN DFPT Γ-point phonons, permittivity and Born charges with their ground state (20 atoms, 48 k-points, further k-points of its own for the field's response): 39 s on 16 vCPUs (AMD EPYC).", "r²SCAN single point with band energies (20 atoms, 48 k-points, bands at 105 k-points): 9 s on 16 vCPUs (AMD EPYC).", "r²SCAN single point with band energies, 3 runs (20 atoms, 48 k-points, bands at 15 k-points): 11 to 16 s each on 4 vCPUs, summing to 40 s.", "Together these used 15 vCPU-minutes."]}}